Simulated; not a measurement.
{"formula": "MgNbGe", "space_group": "P4/nmm", "property": "Bader charges", "method": {"name": "r²SCAN, with Bader's analysis of the density", "program": "our DFT code", "known_error": "In our tests on over 100 crystals, our DFT code's and VASP's mean charges of an element differed by 0.01 e in the median, and by about 0.3 e at most, in perchlorates, where our DFT code's match a calculation with all the electrons."}, "notes": ["A Bader charge is not an oxidation state: in a salt it's usually smaller, and in an alloy it also counts how the atoms share the space.", "Our own script averages the atoms' charges, and gives any maximum of the density on a bond between two like atoms of a non-metal or metalloid to those atoms.", "Electrons between the atoms, as in an electride, count as an atom's unless the density has a maximum there."], "values": {"mean_charges_e": {"Mg": 1.58, "Nb": 0.34, "Ge": -1.92}, "mean_basin_volumes_Å3": {"Mg": 6.5, "Nb": 18.1, "Ge": 31.4}}, "structure": {"origin_choice": 2, "cell": {"a": 3.99, "c": 7.034}, "sites": [["Mg", "2c", 0.25, 0.25, 0.3436], ["Nb", "2a", 0.75, 0.25, 0], ["Ge", "2c", 0.25, 0.25, 0.7314]], "relaxed_in": "r²SCAN", "starting_structure": "a calculated one from the Alexandria database"}, "ground_state": {"method": "r²SCAN", "program": "our DFT code", "energy_above_hull_meV_per_atom": 75, "magnetic_order": "none"}, "run_times": {"this_property": ["Our DFT code, r²SCAN single point with Bader charges (6 atoms, 810 k-points): 14 s on 4 vCPUs (AMD EPYC)."]}}